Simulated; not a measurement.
{"formula": "C2H10ClFeN6O3S2", "space_group": "P-1", "property": "electric field gradients and quadrupole couplings", "method": {"name": "r²SCAN+rVV10", "program": "dft", "known_error": "In our tests on 74 crystals, none a known magnet or with a U, 83 quadrupole couplings lay typically 10% from the measured ones, but small ones can be far off, and in four salts with nearly degenerate d orbitals Fe's Mössbauer splittings were mostly 1.6 to 3 times too large."}, "notes": ["The gradients are for atoms at rest. Vzz is the tensor's principal value of largest size. A coupling is the size of eQVzz/h, for the isotope's tabulated quadrupole moment Q (Stone, IAEA, INDC(NDS)-0833, 2021). A site's number counts its element's sites in the structure's order.", "The gradients are those of the magnetic state, whose order, uneven filling of the orbitals or slight distortion can give a site a gradient or an asymmetry that the structure's symmetry forbids. Where it makes a site's atoms differ, the largest is given. An NQR line leaves out the hyperfine field of that order, which would split it.", "Our tests had no ²H, and no ¹⁴N in a molecule. Where water or a CH₃, NH₃ or NH₄ group turns, a measured coupling is an average, and can be far smaller.", "The remaining notes are on the crystal's structure and ground state.", "Without a U, the gap in r²SCAN+rVV10 of a compound with moments on an open d shell can be several times too narrow.", "r²SCAN+rVV10 can choose the wrong magnetic order, or give one to a crystal that really has none."], "caution": "Some of these results are doubtful; see the notes after them.", "structure": {"cell": {"a": 6.126, "b": 7.701, "c": 13.456, "alpha": 105.08, "beta": 91.32, "gamma": 108.6}, "sites": [["Fe", "2i", 0.1265, 0.2077, 0.3523], ["C", "2i", 0.0571, 0.1703, 0.1193], ["C", "2i", 0.0927, 0.6085, 0.3445], ["O", "2i", 0.2624, 0.0367, 0.4925], ["O", "2i", 0.2983, 0.6814, 0.995], ["O", "2i", 0.3622, 0.9134, 0.6711], ["N", "2i", 0.1386, 0.3224, 0.0852], ["N", "2i", 0.1254, 0.4281, 0.6359], ["N", "2i", 0.1609, 0.8544, 0.6648], ["N", "2i", 0.1715, 0.7049, 0.2772], ["N", "2i", 0.1635, 0.9375, 0.9052], ["N", "2i", 0.2368, 0.1187, 0.4341], ["H", "2i", -0.031, 0.6441, 0.9595], ["H", "2i", 0.0678, 0.7545, 0.2405], ["H", "2i", 0.1789, 0.4901, 0.5789], ["H", "2i", 0.2403, 0.3961, 0.6776], ["H", "2i", 0.2235, 0.0569, 0.881], ["H", "2i", 0.3026, 0.4129, 0.1109], ["H", "2i", 0.2721, 0.8928, 0.9426], ["H", "2i", 0.3354, 0.7231, 0.2586], ["H", "2i", 0.3216, 0.5793, 0.9404], ["H", "2i", 0.4031, 0.6959, 0.0544], ["S", "2i", 0.2485, 0.114, 0.1931], ["S", "2i", 0.2848, 0.5367, 0.4086], ["Cl", "2i", 0.3545, 0.3281, 0.8293]], "relaxed_in": "r²SCAN+rVV10", "starting_structure": "a calculated one from the Materials Cloud three-dimensional crystals database, as copied in the data set Massive Atomic Diversity"}, "values": {"sites": {"Fe": {"Vzz_1e21_V_per_m2": -6.75, "asymmetry": 0.62}, "C1": {"Vzz_1e21_V_per_m2": 3.27, "asymmetry": 0.12}, "C2": {"Vzz_1e21_V_per_m2": 3.1, "asymmetry": 0.09}, "O1": {"Vzz_1e21_V_per_m2": 8.49, "asymmetry": 0.17, "isotope": "17O", "quadrupole_coupling_size_MHz": 5.25, "highest_NQR_line_MHz": 1.57}, "O2": {"Vzz_1e21_V_per_m2": -13.8, "asymmetry": 0.83, "isotope": "17O", "quadrupole_coupling_size_MHz": 8.56, "highest_NQR_line_MHz": 2.33}, "O3": {"Vzz_1e21_V_per_m2": 8.49, "asymmetry": 0.24, "isotope": "17O", "quadrupole_coupling_size_MHz": 5.25, "highest_NQR_line_MHz": 1.56}, "N1": {"Vzz_1e21_V_per_m2": -6.7, "asymmetry": 0.37, "isotope": "14N", "quadrupole_coupling_size_MHz": 3.31, "highest_NQR_line_MHz": 2.79}, "N2": {"Vzz_1e21_V_per_m2": -7.13, "asymmetry": 0.35, "isotope": "14N", "quadrupole_coupling_size_MHz": 3.52, "highest_NQR_line_MHz": 2.95}, "N3": {"Vzz_1e21_V_per_m2": -1.91, "asymmetry": 0.68, "isotope": "14N", "quadrupole_coupling_size_MHz": 0.946, "highest_NQR_line_MHz": 0.871}, "N4": {"Vzz_1e21_V_per_m2": -6.89, "asymmetry": 0.36, "isotope": "14N", "quadrupole_coupling_size_MHz": 3.41, "highest_NQR_line_MHz": 2.86}, "N5": {"Vzz_1e21_V_per_m2": -6.82, "asymmetry": 0.4, "isotope": "14N", "quadrupole_coupling_size_MHz": 3.37, "highest_NQR_line_MHz": 2.86}, "N6": {"Vzz_1e21_V_per_m2": -2.08, "asymmetry": 0.46, "isotope": "14N", "quadrupole_coupling_size_MHz": 1.03, "highest_NQR_line_MHz": 0.891}, "H1": {"Vzz_1e21_V_per_m2": 3.27, "asymmetry": 0.16, "isotope": "2H", "quadrupole_coupling_size_MHz": 0.226, "highest_NQR_line_MHz": 0.178}, "H2": {"Vzz_1e21_V_per_m2": 3.39, "asymmetry": 0.17, "isotope": "2H", "quadrupole_coupling_size_MHz": 0.234, "highest_NQR_line_MHz": 0.185}, "H3": {"Vzz_1e21_V_per_m2": 3.41, "asymmetry": 0.17, "isotope": "2H", "quadrupole_coupling_size_MHz": 0.236, "highest_NQR_line_MHz": 0.187}, "H4": {"Vzz_1e21_V_per_m2": 3.32, "asymmetry": 0.17, "isotope": "2H", "quadrupole_coupling_size_MHz": 0.229, "highest_NQR_line_MHz": 0.182}, "H5": {"Vzz_1e21_V_per_m2": 3.3, "asymmetry": 0.18, "isotope": "2H", "quadrupole_coupling_size_MHz": 0.228, "highest_NQR_line_MHz": 0.181}, "H6": {"Vzz_1e21_V_per_m2": 3.37, "asymmetry": 0.17, "isotope": "2H", "quadrupole_coupling_size_MHz": 0.233, "highest_NQR_line_MHz": 0.185}, "H7": {"Vzz_1e21_V_per_m2": 3.23, "asymmetry": 0.17, "isotope": "2H", "quadrupole_coupling_size_MHz": 0.224, "highest_NQR_line_MHz": 0.177}, "H8": {"Vzz_1e21_V_per_m2": 3.32, "asymmetry": 0.18, "isotope": "2H", "quadrupole_coupling_size_MHz": 0.23, "highest_NQR_line_MHz": 0.182}, "H9": {"Vzz_1e21_V_per_m2": 3.66, "asymmetry": 0.13, "isotope": "2H", "quadrupole_coupling_size_MHz": 0.253, "highest_NQR_line_MHz": 0.198}, "H10": {"Vzz_1e21_V_per_m2": 3.81, "asymmetry": 0.11, "isotope": "2H", "quadrupole_coupling_size_MHz": 0.264, "highest_NQR_line_MHz": 0.205}, "S1": {"Vzz_1e21_V_per_m2": 21.0, "asymmetry": 0.73, "isotope": "33S", "quadrupole_coupling_size_MHz": 35.3, "highest_NQR_line_MHz": 19.2}, "S2": {"Vzz_1e21_V_per_m2": 21.4, "asymmetry": 0.57, "isotope": "33S", "quadrupole_coupling_size_MHz": 35.9, "highest_NQR_line_MHz": 18.9}, "Cl": {"Vzz_1e21_V_per_m2": 1.27, "asymmetry": 0.92, "Vzz_axis": "towards a neighbouring H", "isotope": "35Cl", "quadrupole_coupling_size_MHz": 2.51, "highest_NQR_line_MHz": 1.42}}}, "ground_state": {"method": "r²SCAN+rVV10", "program": "dft", "energy_above_hull_meV_per_atom": 240, "magnetic_order": "antiferromagnetic"}, "notes_on_the_results": {"notes": ["By Löwdin's projections, Cl's p orbital along the axis of Vzz holds 1.87 electrons, and the two across it 1.89 each on average. These counts move charge from anions to cations, so they compare only between sites with like neighbours, and to about 0.03 electron. In our tests an imbalance of under 0.2 electron followed the gradient poorly.", "Where the asymmetry is near 1, Vzz's sign and axis say little."]}, "run_times": {"this_property": ["r²SCAN+rVV10 single point with electric field gradients (100 atoms, 45 k-points, spin-polarised): 5.5 min on 16 vCPUs (Intel Xeon).", "r²SCAN+rVV10 single point (100 atoms, 45 k-points, spin-polarised): 5.2 min on 16 vCPUs (Intel Xeon).", "Together these used 2.8 vCPU-hours."]}}